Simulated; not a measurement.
{"formula": "AgSbSe2", "space_group": "C2/c", "property": "Bader charges", "method": {"name": "r²SCAN, with Bader's analysis of the density", "program": "our DFT code", "known_error": "In our tests on over 100 crystals, our DFT code's and VASP's mean charges of an element differed by 0.01 e in the median, and by about 0.3 e at most, in perchlorates, where our DFT code's match a calculation with all the electrons."}, "notes": ["A Bader charge is not an oxidation state: in a salt it's usually smaller, and in an alloy it also counts how the atoms share the space.", "Our own script averages the atoms' charges, and gives any maximum of the density on a bond between two like atoms of a non-metal or metalloid to those atoms.", "The values leave out spin–orbit coupling.", "The remaining notes are on the crystal's structure and ground state.", "r²SCAN puts Cu's and Ag's filled d levels too high, so such a compound's gap is typically 0.6 to 1.1 eV too narrow, and can close."], "structure": {"cell": {"a": 8.189, "b": 8.322, "c": 7.067, "beta": 124.55}, "sites": [["Ag", "4e", 0, 0.1171, 0.25], ["Sb", "4e", 0, 0.6097, 0.25], ["Se", "8f", 0.236, 0.3978, 0.2499]], "relaxed_in": "r²SCAN", "starting_structure": "a calculated one from the Alexandria database"}, "values": {"mean_charges_e": {"Ag": 0.41, "Sb": 0.96, "Se": -0.69}, "mean_basin_volumes_Å3": {"Ag": 20.7, "Sb": 23.5, "Se": 27.5}}, "ground_state": {"method": "r²SCAN", "program": "our DFT code", "energy_above_hull_meV_per_atom": 30, "magnetic_order": "none"}, "notes_on_the_results": {"notes": ["The remaining notes are on the crystal's structure and ground state.", "The crystal lies 30 meV per atom above another structure of this formula, one built by analogy in space group C2/c too but with its atoms arranged differently."]}, "run_times": {"this_property": ["Our DFT code, r²SCAN single point with Bader charges (8 atoms, 200 k-points): 15 s on 4 vCPUs (AMD EPYC)."]}}